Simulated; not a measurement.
{"series": "Core levels after adsorption of the methylchlorosilanes on amorphous HfO₂ with 6.7 F per nm²", "what_changes": "the number of Cl", "about": "These values are gathered from the members' own records, and the series may have further members that aren't given here. A pair of members is compared in the methods that have both. The methods disagree on it if two put it in opposite orders, each by more than any stated margin, and it's otherwise too close to tell if one is within that margin. Signs are counted likewise. A percentage is null where the mean size is within the margin. Agreement between methods doesn't show that they're right.", "quantities": [{"quantity": "Si 2p3/2 binding energy from the clean face's vacuum level, in eV", "methods_and_checks": ["Plane-wave PAW DFT in VASP 6.6.1, as the difference of total energies with and without a core hole, corrected on a surface for the hole's periodic images. Each functional takes the same structure, which r²SCAN+rVV10 in our DFT code relaxed, mostly from a learned potential's proposal. Each element's binding energies are tied to one measured line, so the functionals' agreement on their size shows little, and it's their changes between members that test them. The runs have a frozen core, and on our test molecules r²SCAN's 2p shifts of Al, Si, P and S were on average 6 to 7% larger than all-electron PySCF's, by up to 0.6 eV, and some metals' were off by as large a share or more. A small shift whose initial- and final-state parts nearly cancel can be off by a larger one. A member with unlike atoms of an element gives the sort that its note names. Unless the quantity names an element, that atom can be of another element from one member to the next, as the one that binds comes first. Outside metals each face has its own zero, its vacuum level, so a change of binding energy between faces includes that of their potentials, and spectra wouldn't show it as it stands. Members can differ in their site and coverage, and their own records have the known errors."], "members": [{"member": "SiMe3Cl", "note": "2p3/2 of Si in SiMe3Cl, bonded to 3 C and Cl; its sort is unchecked against measurements", "r²SCAN": 107.23, "HSE06": 107.29, "PBEsol": 107.12}, {"member": "SiCl4", "note": "2p3/2 of Si in SiCl4, bonded to 4 Cl; its sort is unchecked against measurements", "r²SCAN": 110.06, "HSE06": 110.17, "PBEsol": 109.75}], "agreement": {"margin": 0.1, "all methods": {"on_each_member's_sign": {"agree": 2, "disagree": 0}, "on_each_pair's_order": {"agree": 1, "disagree": 0}}, "HSE06 against r²SCAN": {"on_each_member's_sign": {"agree": 2, "disagree": 0}, "on_each_pair's_order": {"agree": 1, "disagree": 0}, "mean_difference": 0.085, "mean_absolute_difference_as_percent_of_the_mean_size": 0.1, "mean_absolute_difference_in_changes_between_members_as_percent_of_their_mean_size": 1.8}, "PBEsol against r²SCAN": {"on_each_member's_sign": {"agree": 2, "disagree": 0}, "on_each_pair's_order": {"agree": 1, "disagree": 0}, "mean_difference": -0.21, "mean_absolute_difference_as_percent_of_the_mean_size": 0.2, "mean_absolute_difference_in_changes_between_members_as_percent_of_their_mean_size": 7.1}}}, {"quantity": "shift of the named atom's line from the free molecule's, in eV", "methods_and_checks": ["Plane-wave PAW DFT in VASP 6.6.1, as the difference of total energies with and without a core hole, corrected on a surface for the hole's periodic images. Each functional takes the same structure, which r²SCAN+rVV10 in our DFT code relaxed, mostly from a learned potential's proposal. Each element's binding energies are tied to one measured line, so the functionals' agreement on their size shows little, and it's their changes between members that test them. The runs have a frozen core, and on our test molecules r²SCAN's 2p shifts of Al, Si, P and S were on average 6 to 7% larger than all-electron PySCF's, by up to 0.6 eV, and some metals' were off by as large a share or more. A small shift whose initial- and final-state parts nearly cancel can be off by a larger one. A member with unlike atoms of an element gives the sort that its note names. Unless the quantity names an element, that atom can be of another element from one member to the next, as the one that binds comes first. Outside metals each face has its own zero, its vacuum level, so a change of binding energy between faces includes that of their potentials, and spectra wouldn't show it as it stands. Members can differ in their site and coverage, and their own records have the known errors."], "members": [{"member": "SiMe3Cl", "note": "2p3/2 of Si in SiMe3Cl, bonded to 3 C and Cl; counted from free SiMe3Cl's Si bonded to 3 C and Cl; its sort is unchecked against measurements", "r²SCAN": 0.31, "HSE06": 0.34, "PBEsol": 0.23}, {"member": "SiCl4", "note": "2p3/2 of Si in SiCl4, bonded to 4 Cl; counted from free SiCl4's Si bonded to 4 Cl; its sort is unchecked against measurements", "r²SCAN": -0.14, "HSE06": -0.11, "PBEsol": -0.23}], "agreement": {"margin": 0.1, "all methods": {"on_each_member's_sign": {"agree": 2, "disagree": 0}, "on_each_pair's_order": {"agree": 1, "disagree": 0}}, "HSE06 against r²SCAN": {"on_each_member's_sign": {"agree": 2, "disagree": 0}, "on_each_pair's_order": {"agree": 1, "disagree": 0}, "mean_difference": 0.03, "mean_absolute_difference_as_percent_of_the_mean_size": 13.3, "mean_absolute_difference_in_changes_between_members_as_percent_of_their_mean_size": 0.0}, "PBEsol against r²SCAN": {"on_each_member's_sign": {"agree": 2, "disagree": 0}, "on_each_pair's_order": {"agree": 1, "disagree": 0}, "mean_difference": -0.085, "mean_absolute_difference_as_percent_of_the_mean_size": 37.8, "mean_absolute_difference_in_changes_between_members_as_percent_of_their_mean_size": 2.2}}}, {"quantity": "Cl 2p3/2 binding energy from the clean face's vacuum level, in eV", "methods_and_checks": ["Plane-wave PAW DFT in VASP 6.6.1, as the difference of total energies with and without a core hole, corrected on a surface for the hole's periodic images. Each functional takes the same structure, which r²SCAN+rVV10 in our DFT code relaxed, mostly from a learned potential's proposal. Each element's binding energies are tied to one measured line, so the functionals' agreement on their size shows little, and it's their changes between members that test them. The runs have a frozen core, and on our test molecules r²SCAN's 2p shifts of Al, Si, P and S were on average 6 to 7% larger than all-electron PySCF's, by up to 0.6 eV, and some metals' were off by as large a share or more. A small shift whose initial- and final-state parts nearly cancel can be off by a larger one. A member with unlike atoms of an element gives the sort that its note names. Unless the quantity names an element, that atom can be of another element from one member to the next, as the one that binds comes first. Outside metals each face has its own zero, its vacuum level, so a change of binding energy between faces includes that of their potentials, and spectra wouldn't show it as it stands. Members can differ in their site and coverage, and their own records have the known errors."], "members": [{"member": "SiMe3Cl", "note": "2p3/2 of Cl in SiMe3Cl, bonded to Si, and to Hf of the surface; its sort is unchecked against measurements", "r²SCAN": 205.78, "HSE06": 205.78, "PBEsol": 205.68}, {"member": "SiCl4", "note": "2p3/2 of Cl in SiCl4, bonded to Si, and to Hf of the surface; its sort is unchecked against measurements", "r²SCAN": 206.67, "HSE06": 206.69, "PBEsol": 206.54}], "agreement": {"margin": 0.1, "all methods": {"on_each_member's_sign": {"agree": 2, "disagree": 0}, "on_each_pair's_order": {"agree": 1, "disagree": 0}}, "HSE06 against r²SCAN": {"on_each_member's_sign": {"agree": 2, "disagree": 0}, "on_each_pair's_order": {"agree": 1, "disagree": 0}, "mean_difference": 0.01, "mean_absolute_difference_as_percent_of_the_mean_size": 0.0, "mean_absolute_difference_in_changes_between_members_as_percent_of_their_mean_size": 2.2}, "PBEsol against r²SCAN": {"on_each_member's_sign": {"agree": 2, "disagree": 0}, "on_each_pair's_order": {"agree": 1, "disagree": 0}, "mean_difference": -0.115, "mean_absolute_difference_as_percent_of_the_mean_size": 0.1, "mean_absolute_difference_in_changes_between_members_as_percent_of_their_mean_size": 3.4}}}, {"quantity": "shift from the substrate's own line, of a surface atom that the species has changed, in eV", "methods_and_checks": ["Plane-wave PAW DFT in VASP 6.6.1, as the difference of total energies with and without a core hole, corrected on a surface for the hole's periodic images. Each functional takes the same structure, which r²SCAN+rVV10 in our DFT code relaxed, mostly from a learned potential's proposal. Each element's binding energies are tied to one measured line, so the functionals' agreement on their size shows little, and it's their changes between members that test them. The runs have a frozen core, and on our test molecules r²SCAN's 2p shifts of Al, Si, P and S were on average 6 to 7% larger than all-electron PySCF's, by up to 0.6 eV, and some metals' were off by as large a share or more. A small shift whose initial- and final-state parts nearly cancel can be off by a larger one. A member with unlike atoms of an element gives the sort that its note names. Unless the quantity names an element, that atom can be of another element from one member to the next, as the one that binds comes first. Outside metals each face has its own zero, its vacuum level, so a change of binding energy between faces includes that of their potentials, and spectra wouldn't show it as it stands. Members can differ in their site and coverage, and their own records have the known errors."], "members": [{"member": "SiMe3Cl", "note": "4f7/2 of surface Hf bonded to 5 O and F, and to Cl of the species; its sort is unchecked against measurements", "r²SCAN": 0.69, "HSE06": 0.71, "PBEsol": 0.64}, {"member": "SiCl4", "note": "4f7/2 of surface Hf bonded to 5 O and F, and to Cl of the species; its sort is unchecked against measurements", "r²SCAN": 0.71, "HSE06": 0.73, "PBEsol": 0.66}], "agreement": {"margin": 0.1, "all methods": {"on_each_member's_sign": {"agree": 2, "disagree": 0}, "on_each_pair's_order": {"agree": 0, "disagree": 0, "too_close_to_tell": 1}}, "HSE06 against r²SCAN": {"on_each_member's_sign": {"agree": 2, "disagree": 0}, "on_each_pair's_order": {"agree": 0, "disagree": 0, "too_close_to_tell": 1}, "mean_difference": 0.02, "mean_absolute_difference_as_percent_of_the_mean_size": 2.9, "mean_absolute_difference_in_changes_between_members_as_percent_of_their_mean_size": null}, "PBEsol against r²SCAN": {"on_each_member's_sign": {"agree": 2, "disagree": 0}, "on_each_pair's_order": {"agree": 0, "disagree": 0, "too_close_to_tell": 1}, "mean_difference": -0.05, "mean_absolute_difference_as_percent_of_the_mean_size": 7.1, "mean_absolute_difference_in_changes_between_members_as_percent_of_their_mean_size": null}}}]}